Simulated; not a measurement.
{"formula": "MnSbS2", "space_group": "R-3m", "property": "Mössbauer parameters", "of": {"nucleus": "121Sb"}, "method": {"name": "r²SCAN", "program": "dft", "known_error": "In our tests its isomer shifts missed 16 measured ones by 0.5 mm/s on average, and its quadrupole couplings missed 83 measured ones of various elements, three of them Sb's, by 10% in the median."}, "notes": ["The parameters are for atoms at rest. Velocities are for the γ ray of 37.13 keV. The coupling is eQVzz, for the ground level's tabulated quadrupole moment Q of −543 mb (Stone, IAEA, INDC(NDS)-0833, 2021).", "The hyperfine field rests on the calculated magnetic order, leaves out its orbital and dipolar parts, and isn't given as a value. At Sb in Pd₂MnSb it was 15% too large (Phys. Rev. C 13, OSTI 7362589).", "The isomer shift is against InSb, from the density at the nucleus by a straight line that is fitted to the measured shifts of 16 sites. In our tests that line put InSb itself at +0.47 mm/s, and not at zero. How well it ranks similar crystals hasn't been tested.", "Spin–orbit coupling is left out, which can move the gradients at and beside Sb. In our tests it moved some heavy elements' by next to nothing, and Bi's in Bi₂Se₃ by over half.", "The gradients are those of the magnetic state, whose order, uneven filling of the orbitals or slight distortion can give a site a gradient or an asymmetry that the structure's symmetry forbids.", "The remaining notes are on the crystal's structure and ground state.", "Without a U, r²SCAN can turn an insulating sulfide or selenide with moments into a metal, as r²SCAN did GaV₄S₈ in our tests, though most such metals had no gap in HSE06 either.", "r²SCAN can give a metal moments that are too large, or that the real one lacks, and can choose the wrong order."], "values": {"sites": {"Sb": {"isomer_shift_mm_per_s": -5.31, "quadrupole_coupling_mm_per_s": -10.27, "Vzz_1e21_V_per_m2": 23.4, "asymmetry": 0, "Vzz_axis": "along c (towards a neighbouring S)", "contact_hyperfine_field_T": null}}}, "structure": {"cell": {"a": 3.503, "c": 24.198}, "sites": [["Mn", "3a", 0, 0, 0], ["Sb", "3b", 0, 0, 0.5], ["S", "6c", 0, 0, 0.3889]], "relaxed_in": "r²SCAN", "starting_structure": "a calculated one from the Alexandria database"}, "ground_state": {"method": "r²SCAN", "program": "dft", "energy_above_hull_meV_per_atom": 144, "magnetic_order": "ferromagnetic"}, "notes_on_the_results": {"notes": ["At Sb the calculation gives a contact hyperfine field of −11.0 T, counted as positive along the crystal's net spin moment.", "By Löwdin's projections, Sb's valence shell holds 1.90 s and 2.80 p electrons, of which the p orbital along the axis of Vzz holds 0.72 electrons, and the two across it 1.04 each on average. These counts move charge from anions to cations, so they compare only between sites with like neighbours, and to about 0.03 electron. In our tests such counts followed large changes of a gradient, but not always those of about 10%. In a few test crystals an s electron was worth about −19 mm/s of shift, and a p electron +1."]}, "run_times": {"this_property": ["r²SCAN single point with electric field gradients, 2 runs (4 atoms, spin-polarised): 31 s (6,125 k-points) and 70 s (16,000 k-points) on 16 vCPUs (AMD EPYC).", "r²SCAN single point (4 atoms, 3,136 k-points, spin-polarised): 22 s on 16 vCPUs (AMD EPYC).", "Together these used 33 vCPU-minutes."]}}